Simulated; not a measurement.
{"material": "amorphous SiO₂/largely crystalline HfO₂ with an oxide layer of 75% W and 25% Mo", "family": "dipole layers between amorphous silica and largely crystalline hafnia", "design": {"dopant": "W", "codopant": "Mo", "share": 25}, "added_cations_1e14_per_cm2": {"Mo": 1.81, "W": 5.44}, "method": "Learned potentials made this structure. NEP89 quenched the two films, and PET-MAD relaxed them, and then, with every mass set to 25 u, melted the middle of the stack at 5000 K, held it at 3200 K for 4.5 ps, cooled it to 1400 K in 9 ps and then to 100 K, and relaxed it. r²SCAN at 500 eV (PAW, Γ point, dipole correction) then relaxed it for up to 12 steps, towards 0.12 eV/Å. Atoms tagged 0 stayed where the potentials put them, and those tagged 2 moved as one body. The undoped stacks' and crystalline oxides' values were calculated beforehand in the DFT code, with the same PAW files. A threshold shift is the vacuum step of a blank, which is the same stack with a layer of HfO₂, less this stack's.", "check_against_measurements": "This method missed its check: for six elements, differences between mean shifts were 0.32 V off, where 0.25 was allowed and predicting no change gives 0.44. That supports a large change's direction, and not its size. The other quantities are unchecked. No measured shift was compared for Mo. No measured shift was compared for W.", "limits": "There is no silicon channel, gate metal or fixed charge, and the layer was put at the interface by hand. The potentials have no explicit long-range electrostatics. PET-MAD's energies favour large dipoles more than r²SCAN's do, so it probably exaggerates differences between layers. The slab's free faces can set its gap. The melt's height is fixed by an assumed volume for each oxide, which the added thickness mostly repeats.", "note": "This is one small glass. Its step scatters from glass to glass by 0.6 to 1.2 V, depending on the layer, so only the mean of many is a prediction. A state's shares are as the DFT code divides it among the atoms, and another division would give other shares.", "zero_of_the_shifts": "The blank only adds HfO₂ to HfO₂, which should shift nothing, yet its vacuum step lies 0.26 ± 0.05 V from that of the stack with no layer, for an unknown cause. So the zero of these shifts is unsure by about that much, and those from the blank were mostly more negative than the measured ones. This layer's mean shift is negative from the blank and positive from the stack with no layer, so the calculation doesn't show which way it moves a threshold.", "threshold_shift_of_all_cells_V": {"mean": -0.197, "standard_error": 0.074, "cells": 125, "mean_from_the_stack_with_no_layer": 0.069}, "r2SCAN": {"vacuum_step_hafnia_less_silica_eV": -0.047, "slab_gap_eV": 2.183, "highest_filled_state_shares": {"O": 0.95, "Si": 0.0, "Hf": 0.05, "W": 0.0, "Mo": 0.0}, "lowest_empty_state_shares": {"O": 0.4, "Si": 0.03, "Hf": 0.0, "W": 0.57, "Mo": 0.0}, "threshold_shift_V": -1.454, "largest_force_left_eV_per_angstrom": 0.093, "dopants": {"Mo": {"effective_coordination_number": 3.69, "oxygen_bond_angstrom": 1.773, "share_of_its_oxygens_on_Si": 0.12, "share_of_its_oxygens_on_Hf": 0.12}, "W": {"effective_coordination_number": 4.26, "oxygen_bond_angstrom": 1.809, "share_of_its_oxygens_on_Si": 0.15, "share_of_its_oxygens_on_Hf": 0.58}}, "Si_O_Si_bridges": 45, "oxygens_on_one_Si": 6, "O_O_bonds": 0}, "structure_from_the_learned_potentials": {"cell_angstrom": [10.5, 10.5, 31.0], "elements": "O Si O O O O Si O O O Si O O O Si O O Si O Si O Si O O O Si O Si Si O Si Si O O O O Si O O O O O Si O O O O O Si Si Si Si O O O O O O O O Si O O Si Si Si O O Si O Si O O Hf O Hf Hf Hf Hf O Hf O Hf Hf O O Hf O Hf O Hf O Hf O O Hf O O O Hf O Hf O O O O O O O O O O Hf O O O O O O O O O O O Hf Hf Hf O Hf O O Hf O O O O Hf O Hf O Hf O O O O O O W O O O O O O O O Mo O W O O O O O O W O O O O W O W Mo O W", "tags": "01010000100110100100010101110100001000111101111011010101101111101001001111221122122112121211222211111221222112212122211112221221111212111222212111111111111111111111111111111111", "positions_angstrom": [[2.121, 7.28, 5.288], [6.293, 8.631, 10.016], [10.264, 1.556, 8.023], [2.472, 0.643, 16.136], [2.691, 8.242, 7.777], [8.355, 8.876, 6.842], [4.831, 10.38, 6.172], [0.05, 10.174, 6.062], [2.534, 3.467, 17.507], [6.27, 8.581, 8.41], [0.687, 0.964, 6.799], [1.128, 9.446, 12.049], [1.37, 2.547, 10.022], [10.127, 7.461, 5.659], [10.388, 10.452, 12.517], [0.096, 8.623, 8.075], [5.405, 4.219, 6.438], [6.064, 5.678, 10.056], [1.073, 3.748, 7.628], [0.381, 2.865, 8.782], [3.674, 9.359, 5.593], [8.858, 4.523, 10.399], [3.021, 3.514, 5.765], [9.826, 1.079, 11.47], [0.8, 4.905, 5.304], [0.321, 2.398, 13.81], [0.994, 3.21, 12.568], [5.058, 3.207, 11.706], [0.868, 6.426, 5.872], [0.605, 0.781, 13.691], [1.425, 3.586, 6.052], [3.498, 0.993, 8.394], [4.831, 1.484, 5.698], [4.603, 10.494, 7.764], [5.202, 9.704, 10.461], [6.742, 6.724, 6.681], [9.913, 8.779, 6.612], [4.023, 2.496, 7.996], [3.303, 0.767, 9.968], [9.905, 5.576, 11.086], [7.64, 9.138, 10.788], [7.643, 5.399, 9.842], [6.857, 8.356, 6.924], [1.974, 4.9, 10.771], [1.295, 6.651, 12.526], [9.628, 3.765, 9.234], [5.882, 7.182, 10.606], [1.055, 6.288, 7.49], [0.932, 6.08, 11.013], [4.832, 9.693, 13.486], [1.317, 7.613, 8.38], [7.63, 9.797, 12.286], [0.813, 2.128, 5.649], [9.127, 9.49, 12.874], [2.126, 0.716, 7.542], [5.781, 9.74, 17.083], [5.429, 4.624, 11.069], [6.137, 9.443, 5.928], [8.242, 3.354, 11.345], [1.283, 7.257, 9.962], [4.58, 0.585, 10.948], [5.732, 3.162, 13.186], [9.204, 2.534, 13.584], [5.452, 5.758, 7.051], [8.624, 2.02, 12.158], [3.242, 7.932, 6.26], [4.287, 6.706, 6.444], [4.244, 0.36, 12.511], [4.372, 2.923, 6.453], [5.309, 5.519, 8.658], [1.961, 3.366, 11.297], [6.342, 9.242, 13.104], [2.324, 9.727, 20.05], [7.761, 5.965, 20.301], [2.517, 3.451, 23.691], [4.268, 4.865, 24.177], [4.342, 5.9, 20.278], [9.36, 3.264, 21.554], [4.267, 10.112, 24.19], [6.022, 5.977, 23.897], [6.028, 8.428, 21.58], [9.516, 3.447, 23.695], [0.767, 4.863, 24.177], [2.532, 8.383, 21.625], [6.079, 4.585, 20.083], [2.517, 0.725, 23.894], [9.548, 8.455, 21.595], [4.266, 8.738, 25.662], [1.35, 2.066, 16.933], [7.763, 3.49, 25.65], [4.289, 0.639, 20.386], [0.763, 7.285, 21.897], [9.518, 2.196, 25.279], [2.516, 8.699, 23.707], [4.264, 3.493, 25.648], [0.768, 10.111, 24.19], [7.785, 7.337, 21.828], [7.737, 2.045, 21.895], [7.997, 0.086, 18.365], [0.789, 5.902, 20.324], [9.667, 10.036, 20.219], [7.769, 4.863, 24.18], [0.767, 6.297, 25.708], [4.086, 5.896, 18.167], [4.268, 1.054, 25.707], [6.014, 3.453, 23.693], [6.015, 8.7, 23.707], [2.409, 1.652, 20.39], [0.206, 1.797, 21.304], [0.768, 1.053, 25.709], [0.77, 3.492, 25.648], [3.182, 8.652, 17.181], [2.518, 7.444, 25.286], [0.75, 4.46, 21.972], [7.773, 6.297, 25.71], [9.517, 0.72, 23.899], [6.019, 0.725, 23.896], [6.066, 7.088, 19.979], [4.296, 2.119, 21.847], [2.578, 4.542, 20.054], [10.168, 3.241, 17.46], [9.519, 5.975, 23.892], [9.516, 8.696, 23.706], [4.267, 6.298, 25.706], [6.024, 3.217, 21.556], [7.766, 10.11, 24.192], [6.018, 2.201, 25.278], [0.847, 9.83, 22.05], [2.6, 3.304, 21.579], [7.788, 4.658, 21.997], [7.081, 5.08, 15.43], [2.518, 2.202, 25.276], [5.957, 1.792, 20.054], [2.516, 5.977, 23.892], [5.956, 9.82, 20.142], [4.583, 10.106, 14.973], [7.598, 0.583, 20.348], [7.768, 1.052, 25.712], [9.519, 7.443, 25.286], [0.768, 8.738, 25.662], [6.019, 7.446, 25.288], [4.188, 9.847, 22.02], [7.763, 8.737, 25.664], [8.588, 2.345, 19.612], [7.007, 7.779, 15.63], [2.536, 7.019, 20.143], [9.56, 7.08, 20.075], [0.873, 0.407, 20.247], [5.496, 1.924, 10.801], [4.698, 5.692, 13.974], [9.47, 6.481, 15.57], [8.007, 5.341, 18.047], [8.3, 7.895, 17.72], [1.054, 5.892, 18.222], [7.442, 0.924, 12.306], [4.265, 4.619, 22.006], [7.991, 6.513, 16.357], [8.401, 10.178, 15.701], [8.594, 3.512, 18.188], [3.446, 3.029, 11.78], [4.328, 7.308, 21.828], [1.378, 8.49, 14.706], [2.466, 5.83, 15.804], [9.506, 4.578, 19.989], [4.589, 3.677, 15.809], [2.556, 5.31, 17.428], [0.856, 2.866, 15.203], [7.777, 9.834, 22.016], [3.957, 0.608, 18.337], [7.484, 2.789, 17.118], [3.892, 10.144, 16.804], [0.682, 0.869, 18.504], [1.956, 8.232, 13.154], [5.561, 4.395, 14.628], [3.768, 8.422, 13.137], [7.573, 9.488, 17.034]]}, "structure_after_r2SCAN": {"cell_angstrom": [10.5, 10.5, 31.0], "elements": "O Si O O O O Si O O O Si O O O Si O O Si O Si O Si O O O Si O Si Si O Si Si O O O O Si O O O O O Si O O O O O Si Si Si Si O O O O O O O O Si O O Si Si Si O O Si O Si O O Hf O Hf Hf Hf Hf O Hf O Hf Hf O O Hf O Hf O Hf O Hf O O Hf O O O Hf O Hf O O O O O O O O O O Hf O O O O O O O O O O O Hf Hf Hf O Hf O O Hf O O O O Hf O Hf O Hf O O O O O O W O O O O O O O O Mo O W O O O O O O W O O O O W O W Mo O W", "tags": "01010000100110100100010101110100001000111101111011010101101111101001001111221122122112121211222211111221222112212122211112221221111212111222212111111111111111111111111111111111", "positions_angstrom": [[2.121, 7.28, 5.288], [6.289, 8.664, 10.028], [10.264, 1.556, 8.023], [2.555, 0.922, 16.382], [2.691, 8.242, 7.777], [8.355, 8.876, 6.842], [4.831, 10.38, 6.172], [0.05, 10.174, 6.062], [2.553, 3.744, 17.667], [6.27, 8.581, 8.41], [0.687, 0.964, 6.799], [1.063, 9.436, 12.11], [1.356, 2.554, 10.035], [10.127, 7.461, 5.659], [10.343, 10.46, 12.598], [0.096, 8.623, 8.075], [5.405, 4.219, 6.438], [6.026, 5.7, 10.077], [1.073, 3.748, 7.628], [0.381, 2.865, 8.782], [3.674, 9.359, 5.593], [8.846, 4.527, 10.405], [3.021, 3.514, 5.765], [9.804, 1.066, 11.519], [0.8, 4.905, 5.304], [0.283, 2.412, 13.873], [0.933, 3.199, 12.59], [5.011, 3.283, 11.796], [0.868, 6.426, 5.872], [0.588, 0.796, 13.748], [1.425, 3.586, 6.052], [3.498, 0.993, 8.394], [4.831, 1.484, 5.698], [4.603, 10.494, 7.764], [5.25, 9.798, 10.446], [6.742, 6.724, 6.681], [9.913, 8.779, 6.612], [4.023, 2.496, 7.996], [3.316, 0.793, 9.971], [9.881, 5.605, 11.071], [7.627, 9.114, 10.853], [7.603, 5.388, 9.877], [6.857, 8.356, 6.924], [1.93, 4.899, 10.792], [1.261, 6.666, 12.547], [9.623, 3.772, 9.232], [5.838, 7.216, 10.592], [1.055, 6.288, 7.49], [0.913, 6.099, 11.034], [4.764, 9.741, 13.555], [1.317, 7.613, 8.38], [7.579, 9.812, 12.344], [0.813, 2.128, 5.649], [9.068, 9.522, 12.968], [2.126, 0.716, 7.542], [5.874, 9.908, 17.07], [5.348, 4.689, 11.102], [6.137, 9.443, 5.928], [8.259, 3.358, 11.363], [1.283, 7.26, 9.962], [4.583, 0.645, 10.98], [5.706, 3.303, 13.259], [9.164, 2.519, 13.625], [5.452, 5.758, 7.051], [8.606, 2.022, 12.188], [3.242, 7.932, 6.26], [4.287, 6.706, 6.444], [4.215, 0.389, 12.528], [4.372, 2.923, 6.453], [5.309, 5.519, 8.658], [1.917, 3.371, 11.337], [6.278, 9.293, 13.164], [2.355, 10.119, 20.186], [7.852, 6.398, 20.505], [2.616, 3.903, 23.868], [4.366, 5.317, 24.354], [4.431, 6.299, 20.498], [9.491, 3.691, 21.751], [4.366, 10.564, 24.368], [6.12, 6.429, 24.074], [6.123, 8.854, 21.769], [9.615, 3.899, 23.872], [0.866, 5.314, 24.354], [2.645, 8.822, 21.81], [6.2, 4.998, 20.292], [2.616, 1.177, 24.072], [9.635, 8.917, 21.781], [4.365, 9.19, 25.84], [1.365, 2.357, 17.073], [7.862, 3.942, 25.827], [4.483, 1.068, 20.514], [0.855, 7.78, 22.067], [9.617, 2.648, 25.456], [2.615, 9.151, 23.884], [4.362, 3.945, 25.825], [0.867, 10.563, 24.368], [7.884, 7.776, 22.016], [7.877, 2.479, 22.061], [8.058, 0.374, 18.502], [0.879, 6.358, 20.526], [9.781, 10.58, 20.483], [7.868, 5.315, 24.358], [0.866, 6.749, 25.885], [4.172, 6.172, 18.39], [4.367, 1.506, 25.885], [6.113, 3.905, 23.87], [6.114, 9.152, 23.885], [2.619, 2.058, 20.381], [0.619, 2.406, 21.581], [0.867, 1.505, 25.886], [0.869, 3.943, 25.825], [3.222, 8.91, 17.413], [2.616, 7.896, 25.464], [0.82, 4.977, 22.159], [7.872, 6.749, 25.888], [9.616, 1.172, 24.077], [6.118, 1.177, 24.074], [6.15, 7.5, 20.178], [4.38, 2.55, 21.98], [2.622, 4.918, 20.233], [10.224, 3.637, 17.522], [9.617, 6.427, 24.07], [9.614, 9.148, 23.883], [4.366, 6.75, 25.884], [6.119, 3.638, 21.753], [7.865, 10.562, 24.37], [6.116, 2.653, 25.455], [0.985, 10.338, 22.224], [2.618, 3.652, 21.73], [7.921, 5.093, 22.184], [7.125, 5.206, 15.579], [2.617, 2.653, 25.454], [6.121, 2.226, 20.228], [2.615, 6.429, 24.069], [6.11, 10.232, 20.318], [4.439, 10.144, 15.027], [7.752, 0.997, 20.515], [7.866, 1.504, 25.89], [9.618, 7.895, 25.464], [0.866, 9.19, 25.84], [6.118, 7.898, 25.465], [4.285, 10.292, 22.156], [7.862, 9.189, 25.841], [8.901, 2.679, 19.827], [7.132, 7.943, 15.626], [2.64, 7.426, 20.345], [9.641, 7.538, 20.259], [1.046, 0.89, 20.456], [5.461, 2.011, 10.874], [4.775, 5.858, 14.129], [9.535, 6.587, 15.638], [8.088, 5.694, 18.189], [8.41, 8.171, 17.744], [1.123, 6.253, 18.428], [7.404, 0.941, 12.3], [4.339, 5.037, 22.179], [8.058, 6.712, 16.424], [8.484, 10.456, 15.813], [8.733, 3.889, 18.422], [3.4, 3.067, 11.85], [4.421, 7.741, 22.03], [1.346, 8.503, 14.756], [2.576, 6.091, 16.05], [9.562, 4.996, 20.148], [4.617, 3.808, 15.893], [2.623, 5.594, 17.685], [0.81, 2.92, 15.253], [7.876, 10.272, 22.196], [4.2, 0.806, 18.47], [7.528, 3.098, 17.514], [3.966, 10.359, 16.954], [0.718, 1.292, 18.706], [1.918, 8.238, 13.207], [5.617, 4.531, 14.746], [3.718, 8.468, 13.126], [7.68, 9.775, 17.168]]}, "run_times": ["melt and quench of 2 cells with the learned potential PET-MAD, 64 runs (176 atoms): 2,081 to 5,469 s each on 4 vCPUs (AMD EPYC, Intel Xeon).", "r²SCAN relaxation, 127 runs (176 atoms): 154 to 815 s each on 16 vCPUs (AMD EPYC, Intel Xeon).", "HSE06 single point, 4 runs (176 atoms): 682 to 804 s each on 16 vCPUs (AMD EPYC, Intel Xeon)."]}